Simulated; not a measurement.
{"formula": "Li3GaF6", "space_group": "Pna2_1", "property": "spin–orbit splittings at the band edges", "method": {"name": "r²SCAN with spin–orbit coupling", "program": "dft", "known_error": "In our tests on 11 semiconductors with no atom heavier than tellurium, r²SCAN's split-off energies were typically 5% under the measured ones (in Carrier and Wei, arXiv:cond-mat/0403409), while its gaps are usually too narrow, and its spin splittings have had only one test against measurement (Sakano et al., arXiv:1205.3005)."}, "notes": ["The bands, and so the gap, were made self-consistent with spin–orbit coupling, with no atom moved.", "The remaining notes are on the crystal's structure and ground state.", "The gap of a halide in r²SCAN is typically 25 to 35% too narrow, by our tests."], "values": {"r²SCAN_gap_without_the_coupling_eV": 7.8, "r²SCAN_gap_with_the_coupling_eV": 7.8, "valence_top_at": "Γ", "conduction_bottom_at": "Γ", "valence_spin_splitting_meV": 0, "valence_spin_splitting_coefficient_α_eV_Å": "under 0.05", "conduction_spin_splitting_meV": 0, "conduction_spin_splitting_coefficient_α_eV_Å": "under 0.05"}, "structure": {"cell": {"a": 9.508, "b": 8.342, "c": 4.947}, "sites": [["Li", "4a", 0.1031, 0.0501, 0], ["Li", "4a", 0.1249, 0.6405, 0.4899], ["Li", "4a", 0.1478, 0.4495, 0.9952], ["Ga", "4a", 0.1288, 0.2593, 0.4968], ["F", "4a", 0.0108, 0.4159, 0.6705], ["F", "4a", 0.0231, 0.2556, 0.1734], ["F", "4a", 0.0237, 0.0937, 0.6518], ["F", "4a", 0.2285, 0.4381, 0.3517], ["F", "4a", 0.2399, 0.2664, 0.8118], ["F", "4a", 0.2491, 0.112, 0.3167]], "relaxed_in": "r²SCAN", "starting_structure": "a calculated one from the Materials Cloud three-dimensional crystals database, as copied in the data set Massive Atomic Diversity"}, "ground_state": {"method": "r²SCAN", "program": "dft", "energy_above_hull_meV_per_atom": 0, "magnetic_order": "none"}, "notes_on_the_results": {"notes": ["Without the coupling, neither edge is a threefold level that lies clear of the other bands, so no split-off energy is given.", "Spins at the valence edge: the band's two branches lie within 1 meV of each other. Near Γ they have no splitting that is linear in k, or one with a coefficient under 0.05 eV Å. The fit gives about 0.012, which is too small to be resolved here.", "Spins at the conduction edge: the band's two branches lie within 1 meV of each other. Near Γ they have no splitting that is linear in k, or one with a coefficient under 0.05 eV Å."]}, "run_times": {"this_property": ["r²SCAN+SOC single point with band energies (40 atoms, 24 k-points, with a search for the band edges over many further k-points): 2.3 min on 16 vCPUs (AMD EPYC)."]}}